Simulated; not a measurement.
{"formula": "Ca(BC4N4)2·3H2O", "space_group": "P-1", "property": "band gap", "method": {"name": "HSE06, without phonons or spin–orbit coupling, but for the values that name the coupling", "program": "dft"}, "notes": ["Coordinates of k are in the reciprocal axes of the conventional cell."], "caution": "The crystal's structure or ground state is in some doubt; see the notes after the results.", "structure": {"cell": {"a": 9.094, "b": 9.715, "c": 10.219, "alpha": 70.4, "beta": 90.97, "gamma": 64.65}, "sites": [["Ca", "2i", 0.1236, 0.4207, 0.194], ["B", "2i", 0.2666, 0.8496, 0.844], ["B", "2i", 0.4471, 0.7783, 0.3598], ["C", "2i", 0.1735, 0.9529, 0.6846], ["C", "2i", 0.1799, 0.755, 0.9418], ["C", "2i", 0.2702, 0.9808, 0.9022], ["C", "2i", 0.3401, 0.9721, 0.2896], ["C", "2i", 0.3333, 0.699, 0.4298], ["C", "2i", 0.4066, 0.2634, 0.5238], ["C", "2i", 0.4486, 0.7262, 0.8423], ["C", "2i", 0.4777, 0.2997, 0.752], ["O", "2i", 0.049, 0.6886, 0.6906], ["O", "2i", 0, 0.6058, 0.3148], ["O", "2i", 0.1496, 0.3948, 0.9607], ["N", "2i", 0.1182, 0.0367, 0.5673], ["N", "2i", 0.1255, 0.6826, 0.0211], ["N", "2i", 0.2606, 0.0861, 0.9356], ["N", "2i", 0.2638, 0.1132, 0.2451], ["N", "2i", 0.2499, 0.6398, 0.4753], ["N", "2i", 0.3016, 0.294, 0.4379], ["N", "2i", 0.4205, 0.3642, 0.8281], ["N", "2i", 0.4187, 0.3537, 0.1674], ["H", "2i", 0.012, 0.2067, 0.3899], ["H", "2i", 0.0776, 0.2808, 0.7398], ["H", "2i", 0.0699, 0.6078, 0.3863], ["H", "2i", 0.1356, 0.6235, 0.6513], ["H", "2i", 0.1837, 0.281, 0.9705], ["H", "2i", 0.2404, 0.4138, 0.9231]], "relaxed_in": "r²SCAN+rVV10", "starting_structure": "a measured one from the Crystallography Open Database"}, "values": {"band_gap_eV": 7.3, "gap_type": "direct", "valence_top_at": "zone-boundary point k = (0.5, 0, 0)", "conduction_bottom_at": "zone-boundary point k = (0.5, 0, 0)", "least_direct_gap_eV": 7.3, "band_gap_with_spin_orbit_eV": 7.3}, "ground_state": {"method": "r²SCAN+rVV10", "program": "dft", "energy_above_hull_meV_per_atom": 431, "band_gap_eV": 5.83, "magnetic_order": "none"}, "notes_on_the_results": {"notes": ["The valence bands are as high at Γ, to within 0.01 eV.", "Spin–orbit coupling doesn't change the gap in r²SCAN on this structure, and so is taken not to change HSE06's.", "The remaining notes are on the crystal's structure and ground state.", "The crystal's relaxation moved far from the starting structure.", "Its volume ends 9% smaller than in the measured structure from which it began. The calculation leaves out thermal and zero-point expansion."], "on_the_method": {"known_error": "In our tests on 19 crystals other than halides to which it gave over 6 eV, HSE06 missed the measured gap, mostly an edge of absorption, by 0.65 eV on average, and was usually too narrow."}}, "run_times": {"this_property": ["HSE06 single point with band energies (56 atoms, 8 k-points, bands at 4 k-points): 39 s on 32 vCPUs (AMD EPYC).", "r²SCAN single point, 2 runs (56 atoms): 11 s (18 k-points) and 32 s (60 k-points) on 16 vCPUs (AMD EPYC).", "r²SCAN single point with band energies, 3 runs (56 atoms, 18 k-points): from 23 s (bands at 30 k-points) to 36 s (bands at 69 k-points) on 16 vCPUs (AMD EPYC), summing to 84 s.", "r²SCAN+SOC single point with band energies (56 atoms, 18 k-points, with a search for the band edges over many further k-points): 46 s on 16 vCPUs (AMD EPYC).", "Together these used 67 vCPU-minutes.", "Of these, the runs added for a study of the band edges with spin–orbit coupling (methods run: r²SCAN, r²SCAN+SOC) used 46 vCPU-minutes.", "A calculation may also rest on runs that weren't added for it."]}}